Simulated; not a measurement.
{"property": "formation energy and charge levels of a defect in a 2D semiconductor or insulator", "host": "monolayer PdS₂ (pentagonal)", "formula": "PdS2", "defect": "Rh on a site of Pd", "symbol": "Rh_Pd", "series": ["Atoms on a site of Pd, in monolayer PdS₂, with what is put in changing", "Monolayers with Rh on the site of a cation, with the host changing"], "method": "Plane-wave PAW DFT in our DFT code, on a free-standing monolayer that repeats only in its plane, with no symmetry and no vibrations. r²SCAN+rVV10 made 72 rough relaxations in a cell of 48 sites at one k-point, from different sites, remade bonds, random moves and net spins, and from the lowest neutral shapes among 120 relaxations in the learned potential PET-MAD and in another. r²SCAN+rVV10 relaxed the lowest few at each charge in the main cell of 72 sites at Γ, and HSE06, which has no dispersion here, relaxed the lowest few of those, and each charge's shape at the next. r²SCAN+rVV10 also tried HSE06's lowest. rev-vdW-DF2 relaxed only r²SCAN+rVV10's lowest, or failing that HSE06's. Each of these three functionals has its own lattice, which is held. Forces were brought under 0.025 eV/Å. The charges from −2 to +2 were tried. The screened hybrid is a single point on HSE06's structure. It is r²SCAN with a share of exact exchange that follows the sheet's calculated screening, from 7% at short range to 100% at long range. Spin–orbit coupling is only in the values that name it, which are single points with any moment along the normal. Each listed charge's lowest state in the main cell was tested by our DFT code's search for lower electronic states. A charged cell is corrected to a lone defect by our own form of the dielectric-slab correction (after Komsa and others, Phys. Rev. X 4, 031044), with r²SCAN+rVV10's static polarisabilities and the far atoms' potentials.", "lab_check_and_known_error": "This kind missed its lab check for levels, sites and ionisation energies, and passed it for the type of doping. The levels were measured by tunnelling in Mo and W dichalcogenides on substrates, while these sheets are free, and are themselves uncertain by 0.1 to 0.35 eV. With spin–orbit shifts added, HSE06's one-electron levels missed 21 measured depths by 0.30 eV on average (14% of the gap, against a mark of 10%), mostly by being shallower, and ordered 87% of clearly different pairs rightly. Its charge transition levels missed 12 by 0.29 eV (15%), the screened hybrid's by 0.27 (14%), and both ordered only 55% rightly. HSE06 had the measured type of doping in 24 of 26 cases, and the site, shape or spin in 10 of 14, some of them measured on thicker crystals, and two hosts' ionisation energies missed by 3% on average. Before doubtful measurements were set aside those were 25 of 29, 10 of 15 and, for three hosts, 6%. No formation energy was checked against a measurement. In r²SCAN+rVV10, and mostly in Mo and W dichalcogenides, a cell about twice as large moved formation energies and levels by 0.02 eV on average (under 1% of the mean energy or gap), though a shallow carrier's can move by 0.2. In that functional VASP repeated 49 formation energies to 0.02 eV on average (0.7% of their mean size), and 99 levels to under 0.01 eV (0.3% of the gap). In 59 cases from across this kind, a search with three times the starts found an HSE06 state that was over 0.1 eV lower (4% of a typical gap) at 10 of 195 charges, by up to 0.85 eV, though at none in a Mo or W dichalcogenide.", "definitions": "A defect counts as named while its guests stay near their sites and no other atom leaves its own by most of a bond. Other defects of the same atoms, such as swaps, weren't searched in full. Charge transition levels are thermodynamic, between the lowest shapes and spins found at each charge, and include the weakly screened energy of charging a sheet in vacuum. Of the band gaps, only the screened hybrid's and G₀W₀'s have that energy too, so a level just beyond another method's edge (a negative depth) can be inside a free sheet's gap. The screened hybrid's depths can be a few tenths of an eV too large, as its gap is mostly wider than G₀W₀'s and lacks spin–orbit coupling. A substrate or a dielectric would narrow the gap, and make donors and acceptors shallower. A carrier spreads over the cell if its mean weight on the outer half of the atoms is over 60% of that on all. A charge that is only such a carrier isn't counted, and a method that doesn't hold a charge has no value for its levels. A defect that is positive at mid-gap acts as a donor, and one that is negative as an acceptor, while a neutral one may still be a deep trap. There two charges are given where a level lies within 0.1 eV, and a neutral defect's spread carrier counts as given up. The screening length is 2π times the in-plane polarisability. One-electron levels are Kohn–Sham eigenvalues above that method's valence band, aligned by the far atoms with no charge correction. They're among the ten bands on either side of the last filled one, less those that spread over the cell. Without spin or spin–orbit coupling each holds two electrons. HSE06's solid reservoirs have r²SCAN+rVV10's cells, which are scaled to its own minimum unless they hold layers, chains or molecules. In a limit that is rich in one of the host's elements, the monolayer sets the other's, and no further compound is considered. A method in which the monolayer is unstable against its elements has no such limits. Heights count from the bent sheet, and nearest atoms are in Å from the defect's middle, with z along the normal. Moments are Hirshfeld's. A small v is a vacancy.", "notes": ["HSE06 suits metals poorly, so its formation energies that rest on metallic Pd are less sure, though the levels don't rest on that. In HSE06, r²SCAN+rVV10 and rev-vdW-DF2 that metal has a cohesion of about 3.0, 4.4 and 4.0 eV an atom.", "HSE06 suits metals poorly, so its formation energies that rest on metallic Rh are less sure, though the levels don't rest on that. In HSE06, r²SCAN+rVV10 and rev-vdW-DF2 that metal has a cohesion of about 4.4, 5.8 and 6.1 eV an atom.", "At the charge +2, r²SCAN+rVV10 didn't hold a further hole at the defect.", "At the charge -2, r²SCAN+rVV10 didn't hold a further electron at the defect.", "In the screened hybrid the charge +1 is stable over less than 0.15 eV, which is within the method's error."], "host_values": {"lattice_constants_Å": {"HSE06": [5.427, 5.524], "r²SCAN+rVV10": [5.407, 5.526], "rev-vdW-DF2": [5.435, 5.551]}, "bonds_in_HSE06_Å": {"S–S": [2.08], "Pd–S": [2.31, 2.32]}, "band_gap_eV": {"HSE06": 2.19, "screened hybrid": 2.76, "r²SCAN+rVV10": 1.44, "rev-vdW-DF2": 1.3, "r²SCAN+rVV10 with spin–orbit coupling": 1.41, "G₀W₀ from r²SCAN, on HSE06's structure": 2.49}, "valence_band_from_the_vacuum_eV": {"HSE06": -6.2, "screened hybrid": -6.53, "r²SCAN+rVV10": -5.75, "rev-vdW-DF2": -5.78, "r²SCAN+rVV10 with spin–orbit coupling": -5.75}, "static_screening_length_in_r²SCAN+rVV10_Å": 24.8, "formation_energy_eV_per_formula_unit": {"HSE06": -1.29, "r²SCAN+rVV10": -0.65, "rev-vdW-DF2": -0.58}}, "formation_energy_when_neutral_eV": {"from fcc Rh and fcc Pd": {"HSE06": 0.35, "r²SCAN+rVV10": 0.52, "rev-vdW-DF2": 0.61}, "on the two limits": "They are lower bounds, since a guest's own compounds with the host's elements may form first, which can raise them by several eV.", "S-rich, with Rh from fcc Rh": {"HSE06": -0.93, "r²SCAN+rVV10": -0.13, "rev-vdW-DF2": 0.02}, "Pd-rich, with Rh from fcc Rh": {"HSE06": 0.35, "r²SCAN+rVV10": 0.52, "rev-vdW-DF2": 0.61}}, "charge_with_the_Fermi_level_at_mid_gap": {"HSE06": "0", "screened hybrid": "0", "r²SCAN+rVV10": "0", "rev-vdW-DF2": "0"}, "charges_stable_within_the_gap": {"HSE06": [0, -1], "screened hybrid": [1, 0, -1]}, "charge_transition_levels": [{"transition": "(+1/0)", "caution": "Some of these results are doubtful; see the notes after them.", "from_the_vacuum_eV": {"HSE06": -6.62, "screened hybrid": -6.46, "r²SCAN+rVV10": -6.18, "rev-vdW-DF2": -6.13, "r²SCAN+rVV10 with spin–orbit coupling": -6.18}, "above_the_valence_band_eV": {"HSE06": -0.41, "screened hybrid": 0.06, "r²SCAN+rVV10": -0.43, "rev-vdW-DF2": -0.35, "r²SCAN+rVV10 with spin–orbit coupling": -0.43}, "below_the_conduction_band_eV": {"HSE06": 2.6, "screened hybrid": 2.69, "r²SCAN+rVV10": 1.87, "rev-vdW-DF2": 1.65, "r²SCAN+rVV10 with spin–orbit coupling": 1.84}, "notes_on_the_results": {"caution": ["At the charge +1 the carrier is lower when spread over the cell in HSE06, where a higher state that holds it is counted."]}}, {"transition": "(0/-1)", "from_the_vacuum_eV": {"HSE06": -4.52, "screened hybrid": -4.62, "r²SCAN+rVV10": -4.6, "rev-vdW-DF2": -4.81, "r²SCAN+rVV10 with spin–orbit coupling": -4.6}, "above_the_valence_band_eV": {"HSE06": 1.68, "screened hybrid": 1.91, "r²SCAN+rVV10": 1.15, "rev-vdW-DF2": 0.97, "r²SCAN+rVV10 with spin–orbit coupling": 1.15}, "below_the_conduction_band_eV": {"HSE06": 0.51, "screened hybrid": 0.85, "r²SCAN+rVV10": 0.29, "rev-vdW-DF2": 0.33, "r²SCAN+rVV10 with spin–orbit coupling": 0.27}}], "agreement_of_the_methods": "HSE06, r²SCAN+rVV10 and rev-vdW-DF2 agree on the sign of the formation energy from the elements, and span 0.26 eV, or 43% of the largest. HSE06, screened hybrid, r²SCAN+rVV10 and rev-vdW-DF2 agree on its charge at mid-gap. From the vacuum, the 4 functionals' (+1/0) levels span 0.49 eV, or 22% of HSE06's gap. From the vacuum, the 4 functionals' (0/-1) levels span 0.29 eV, or 13% of HSE06's gap.", "states": [{"charge": 1, "method": "HSE06", "net_spin_μB": 0, "structure": "One Rh lies on a site of Pd, with 4 S at 2.17 (×2) and 2.32 (×2) Å. The sheet bends by 0.3 Å across the cell.", "Bader_charges_e": ["Rh +0.45"], "one_electron_levels_in_the_gap_eV": {"HSE06": ["0.59: empty, 56% on S, 29% on Rh, 15% on Pd", "2.04: empty, 53% on S, 46% on Pd"], "r²SCAN+rVV10 with spin–orbit coupling": ["0.13 (×2): empty"]}, "charge_correction_eV": 0.7, "nearest_atoms": ["Rh 0.00 0.00 0.00", "S -0.61 2.08 0.07", "S 0.61 -2.08 -0.07", "S 2.19 0.53 -0.57", "S -2.19 -0.53 0.57", "S -3.34 0.60 -0.75", "S 3.34 -0.60 0.75", "S 0.66 3.43 -0.78", "S -0.66 -3.43 0.78"]}, {"charge": 0, "method": "HSE06", "net_spin_μB": 1, "structure": "One Rh lies on a site of Pd, with 4 S at 2.30 (×2) and 2.32 (×2) Å.", "largest_moments_μB": ["Rh 0.86"], "Bader_charges_e": ["Rh +0.54"], "one_electron_levels_in_the_gap_eV": {"HSE06": ["1.54: down, empty, 74% on Rh, 20% on S, 6% on Pd"], "r²SCAN+rVV10 with spin–orbit coupling": ["0.02: filled", "0.58: empty"]}, "nearest_atoms": ["Rh 0.00 0.00 0.00", "S -0.57 2.15 0.61", "S 0.57 -2.15 -0.60", "S 2.15 0.61 -0.64", "S -2.15 -0.61 0.65", "S -3.28 0.61 -0.60", "S 3.28 -0.61 0.61", "S 0.57 3.38 -0.64", "S -0.57 -3.38 0.64"]}, {"charge": -1, "method": "HSE06", "net_spin_μB": 0, "structure": "One Rh lies on a site of Pd, with 4 S at 2.27 Å.", "Bader_charges_e": ["Rh +0.26"], "one_electron_levels_in_the_gap_eV": {"HSE06": ["0.14: filled, 72% on S, 27% on Pd", "0.44: filled, 51% on Rh, 39% on S, 11% on Pd", "0.56: filled, 66% on Rh, 26% on S, 8% on Pd", "0.90: filled, 54% on Rh, 36% on S, 10% on Pd"], "r²SCAN+rVV10 with spin–orbit coupling": ["0.09 (×2): filled", "0.29 (×2): filled", "0.48 (×2): filled", "0.78 (×2): filled"]}, "charge_correction_eV": 0.73, "nearest_atoms": ["Rh 0.00 0.00 0.00", "S 0.58 -2.11 -0.60", "S -0.58 2.11 0.61", "S 2.11 0.62 -0.59", "S -2.11 -0.62 0.59", "S -3.28 0.59 -0.65", "S 3.29 -0.59 0.65", "S 0.56 3.37 -0.62", "S -0.56 -3.37 0.62"]}], "lowest_neutral_shapes_of_the_search": [{"method": "r²SCAN+rVV10, roughly, in the small cell", "above_the_lowest_eV": 0.0, "net_spin_μB": 1, "structure": "One Rh lies on a site of Pd, with 4 S at 2.27 (×2) and 2.30 (×2) Å."}, {"method": "r²SCAN+rVV10, roughly, in the small cell", "above_the_lowest_eV": 1.36, "net_spin_μB": 1, "structure": "One S lies 0.95 Å sideways from a site of S, with 1 S at 2.07 Å and 2 Pd at 2.36 and 2.39 Å. One S lies 0.37 Å outwards and 0.91 Å sideways from a site of S, with 1 S at 2.07 Å, 1 Rh at 2.35 Å and 1 Pd at 2.40 Å. From it, that site's other neighbours are 1 Pd at 3.47 Å. One Rh lies 0.62 Å along the normal and 0.21 Å sideways from a site of Pd, with 4 S at 2.26, 2.29 (×2) and 2.35 Å. The sheet bends by 0.4 Å across the cell."}, {"method": "r²SCAN+rVV10, roughly, in the small cell", "above_the_lowest_eV": 1.48, "net_spin_μB": 1, "structure": "One S lies 0.47 Å outwards and 1.10 Å sideways from a site of S, with 1 S at 2.07 Å, 1 Rh at 2.38 Å and 1 Pd at 2.39 Å. From it, that site's other neighbours are 1 Pd at 3.55 Å. One Rh lies 0.09 Å along the normal and 0.14 Å sideways from a site of Pd, with 4 S at 2.28 (×2), 2.35 and 2.38 Å. From it, that site's other neighbours are 1 S at 3.00 Å. Those two sites are 3.38 Å apart. Of the host's atoms, these have drawn together: Pd–S from 3.38 to 2.42 Å. The sheet bends by 0.2 Å across the cell."}], "run_times": ["r²SCAN+rVV10 single point in our DFT code (48 atoms): 17 s on 4 vCPUs (AMD EPYC).", "r²SCAN+rVV10 rough relaxations of the search, up to eight in turn, in our DFT code, 17 runs (48 atoms): 72 to 2,420 s each on 4 vCPUs (AMD EPYC, Intel Xeon).", "relaxations with a learned potential, and not DFT (48 atoms): 14 s on one shared H100.", "relaxations with the learned potential PET-MAD, and not DFT (48 atoms): 91 s on 16 vCPUs (AMD EPYC).", "r²SCAN+rVV10 single point in our DFT code, 5 runs (72 atoms): 18 to 104 s each on 16 vCPUs (AMD EPYC, AMD EPYC 9755, Intel Xeon).", "r²SCAN+rVV10 relaxation in our DFT code, 7 runs (72 atoms): 29 to 258 s each on 16 vCPUs (AMD EPYC, Intel Xeon).", "HSE06 single point in our DFT code (72 atoms): 10 s on one H200.", "HSE06 relaxation in our DFT code, 4 runs (72 atoms): 11 to 20 s each on one H100.", "HSE06 search for a lower electronic state in our DFT code, 3 runs (72 atoms): 29 to 47 s each on one H100.", "r²SCAN+rVV10 search for a lower electronic state in our DFT code, 3 runs (72 atoms): 112 to 642 s each on 16 vCPUs (AMD EPYC, Intel Xeon).", "screened hybrid single point in our DFT code (72 atoms): 20 s on one H100.", "screened hybrid single point with a search for a lower electronic state in our DFT code, 3 runs (72 atoms): 28 to 80 s each on one H100.", "rev-vdW-DF2 single point in our DFT code (72 atoms): 16 s on 16 vCPUs (AMD EPYC).", "rev-vdW-DF2 relaxation with a search for a lower electronic state in our DFT code, 3 runs (72 atoms): 45 to 279 s each on 16 vCPUs (Intel Xeon).", "r²SCAN+rVV10 spin–orbit single point in our DFT code (72 atoms): 13 s on one H100.", "r²SCAN+rVV10 spin–orbit single point with a search for a lower electronic state in our DFT code, 3 runs (72 atoms): 15 to 22 s each on one H100."]}